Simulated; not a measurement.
{"formula": "La2CuGaS5", "space_group": "Cmc2_1", "property": "orbital make-up of the electronic states", "method": {"name": "r²SCAN, with Löwdin's projections of the states", "program": "our DFT code", "known_error": "In our tests on 61 crystals, our DFT code and VASP agreed within 0.05 eV on a centre and 1 point on a share nine times in ten, but another choice of orbitals often changes a share by 10 to 60% of itself, and typically moves a centre by 0.1 eV, or by 0.3 for an early metal's d and 0.7 for a metal's p."}, "notes": ["Our DFT code projects the states on free atoms' orbitals, made orthogonal by Löwdin's method, and our own script averages over energy, so counts and shares are approximate.", "A shell's centre is the mean energy of the middle 80% of its filled states, over all its element's atoms, and its marks are the means around their 10% and 90% points. Its count includes its share of the bonds, so a formally empty shell has one too.", "Energies are from the valence-band top, and states are counted down to −12 eV, or −17 for La 5d, Ga 4s, Ga 4p and S 3p. A shell may have gaps between its marks, so its centre is a mean and needn't be a level. Weight in a distant band can pull a mark far out, and the centre too.", "The shares of the highest filled and the lowest empty state are means over any states that are degenerate with them. Those within 0.3 eV can differ, since a flatter band nearby can outweigh that state.", "The rest of the states lies in shells that aren't named, such as most elements' outer s, or in no orbital, as between the atoms. Most metals' empty p shells aren't projected on, so their neighbours' counts and shares take in part of that weight.", "The d shell of La is wide enough to take in part of the neighbours' states, so its weight in the filled states can be too high.", "The f shell of La is empty in the free atom, so its count is mixed in from other states, and its weight in the filled states depends much on the projection.", "r²SCAN puts the empty f levels of La too low, so their share of the lowest empty states can be too high.", "The remaining notes are on the crystal's structure and ground state.", "r²SCAN puts Cu's and Ag's filled d levels too high, so such a compound's gap is typically 0.6 to 1.1 eV too narrow, and can close."], "structure": {"cell": {"a": 3.929, "b": 17.292, "c": 11.519}, "sites": [["La", "4a", 0, 0.1158, 0], ["La", "4a", 0, 0.1342, 0.3825], ["Cu", "4a", 0, 0.2435, 0.604], ["Ga", "4a", 0, 0.4281, 0.2326], ["S", "4a", 0, 0.0441, 0.6299], ["S", "4a", 0, 0.2918, 0.0264], ["S", "4a", 0, 0.3173, 0.3365], ["S", "4a", 0, 0.3592, 0.6878], ["S", "4a", 0, 0.4977, 0.9007]], "relaxed_in": "r²SCAN", "starting_structure": "a calculated one from the Alexandria database"}, "values": {"filled_shells": {"La 5d": {"electrons_per_atom": 1.8, "centre_eV": null, "lower_mark_eV": null, "upper_mark_eV": -1.1}, "La 4f": {"electrons_per_atom": 0.2, "centre_eV": -1.87, "lower_mark_eV": -3.9, "upper_mark_eV": -0.4}, "Cu 3d": {"electrons_per_atom": 9.7, "centre_eV": -1.77, "lower_mark_eV": -3.5, "upper_mark_eV": -0.6}, "Ga 4s": {"electrons_per_atom": 1.0, "centre_eV": -7.92, "lower_mark_eV": -13.5, "upper_mark_eV": -4.7}, "Ga 4p": {"electrons_per_atom": 1.7, "centre_eV": null, "lower_mark_eV": null, "upper_mark_eV": -2.4}, "S 3p": {"electrons_per_atom": 4.7, "centre_eV": -2.81, "lower_mark_eV": -5.0, "upper_mark_eV": -1.0}}, "shares_within_0.3_eV_of_the_valence_band_top_percent": {"Cu 3d": 44, "S 3p": 43, "La 5d": 6, "La 4f": 4, "the rest": 3}, "shares_within_0.3_eV_of_the_conduction_band_bottom_percent": {"La 5d": 45, "Ga 4s": 14, "S 3p": 13, "Ga 4p": 7, "La 4f": 7, "Cu 3d": 4, "the rest": 10}, "shares_of_the_highest_filled_state_percent": {"S 3p": 46, "Cu 3d": 45, "La 4f": 5, "La 5d": 2, "the rest": 2}, "shares_of_the_lowest_empty_state_percent": {"Ga 4s": 31, "La 5d": 24, "Ga 4p": 13, "S 3p": 13, "La 4f": 3, "Cu 3d": 1, "the rest": 16}}, "ground_state": {"method": "r²SCAN", "program": "our DFT code", "energy_above_hull_meV_per_atom": 49, "magnetic_order": "none"}, "notes_on_the_results": {"notes": ["Part of La 5d lies far down, among the s bands, which pull its lower mark down to −12.2 eV, and can pull its centre too, which comes out at −3.89 eV, so neither is given as a value.", "Part of Ga 4p lies far down, among the s bands, which pull its lower mark down to −13.1 eV, and can pull its centre too, which comes out at −6.58 eV, so neither is given as a value."]}, "run_times": {"this_property": ["Our DFT code, r²SCAN single point with density of states (18 atoms, 147 k-points, 1,125-point k-mesh for the density of states): 2.0 min on 16 vCPUs (AMD EPYC)."]}}